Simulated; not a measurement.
{"formula": "C9H11NO3S", "space_group": "P2_1/m", "property": "band gap under pressure", "method": {"name": "r²SCAN+rVV10, from cells of slightly less and more volume with the shape and atoms relaxed, at 0 K", "program": "dft", "known_error": "In our tests of r²SCAN on nine mostly stiff crystals without moments, the gap's dE/d ln V was on average 1.0 eV from the measured one and its dE/dP 7 meV per GPa, though a soft crystal's error per GPa can be many times that."}, "notes": ["Its molecules, chains or layers are only weakly bound to one another, so the modulus, and any slope per GPa, is rough.", "The remaining notes are on the crystal's structure and ground state.", "In a crystal of molecules, the gap in r²SCAN+rVV10 was typically 35 to 45% narrower than by G₀W₀ in our tests."], "caution": "Some of these results are doubtful; see the notes after them.", "structure": {"cell": {"a": 7.563, "b": 6.574, "c": 10.256, "beta": 106.93}, "sites": [["C", "2e", 0.03, 0.25, 0.0726], ["C", "2e", 0.1047, 0.25, 0.2111], ["C", "2e", 0.2991, 0.25, 0.2365], ["C", "2e", 0.3312, 0.25, 0.1123], ["C", "2e", 0.3321, 0.25, 0.6694], ["C", "2e", 0.6671, 0.25, 0.7377], ["C", "2e", 0.8388, 0.25, 0.9875], ["C", "4f", 0.2354, 0.0586, 0.6925], ["H", "2e", 0.0276, 0.25, 0.2844], ["H", "2e", 0.3565, 0.25, 0.5696], ["H", "2e", 0.4017, 0.25, 0.335], ["H", "2e", 0.4544, 0.25, 0.0793], ["H", "2e", 0.9413, 0.25, 0.8224], ["H", "4f", 0.0957, 0.0564, 0.622], ["H", "4f", 0.2264, 0.0529, 0.7968], ["H", "4f", 0.309, 0.5765, 0.6752], ["O", "2e", 0.1688, 0.25, 0.0113], ["O", "2e", 0.514, 0.25, 0.7723], ["O", "2e", 0.7104, 0.25, 0.0366], ["N", "2e", 0.8222, 0.25, 0.8484], ["S", "2e", 0.6929, 0.25, 0.5822]], "relaxed_in": "r²SCAN+rVV10", "starting_structure": "a measured one from the Crystallography Open Database"}, "values": {"gap_slope_with_pressure_meV_per_GPa": -26.2, "gap_slope_with_log_volume_eV": 0.31, "least_direct_gap_slope_with_log_volume_eV": 0.23, "hydrostatic_bulk_modulus_GPa": 11.9}, "ground_state": {"method": "r²SCAN+rVV10", "program": "dft", "energy_above_hull_meV_per_atom": 226, "band_gap_eV": 2.91, "magnetic_order": "none"}, "notes_on_the_results": {"notes": ["With 2% less and more volume (steps of 0.02 in ln V), and the shape and atoms relaxed, the pressure changes by +0.26 and −0.22 GPa, which is a bulk modulus of 11.9 GPa. Each 1% of volume changes a by 0.21%, b by 0.49% and c by 0.30%, and the angles too.", "The r²SCAN+rVV10 gap changes by −6 meV when squeezed and by +6 meV when stretched, so dE/d ln V is 0.31 eV and dE/dP is −26.2 meV per GPa.", "The least direct gap changes by −4 meV when squeezed and by +5 meV when stretched, so its dE/d ln V is 0.23 eV and its dE/dP is −19.4 meV per GPa.", "Its elastic constants didn't settle whether the structure is mechanically stable, and these results are for it with its symmetry kept.", "A slope of under 1 eV in the volume is within the method's error, so even its sign is unsure.", "The remaining notes are on the crystal's structure and ground state.", "Its volume ends 8% smaller and its cell's b ends 6% shorter than in the measured structure from which it began. The calculation leaves out thermal and zero-point expansion."]}, "run_times": {"this_property": ["r²SCAN+rVV10 relaxation in a fixed cell, 9 runs (50 atoms, 72 k-points): from 11 s (3 steps) to 69 s (8 steps) on 16 vCPUs, summing to 5.1 min.", "r²SCAN+rVV10 single point with band energies, 3 runs (50 atoms, 24 k-points, bands at 42 k-points): 9 to 25 s each on 16 vCPUs, summing to 47 s.", "Together these used 94 vCPU-minutes."]}}